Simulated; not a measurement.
{"film": "amorphous Ta₃N₅", "gas": "NH₃", "bond": "Ta–N", "reaction": "Ta–N + NH₃ → Ta–NH₂ + H–N", "method": "Plane-wave PAW DFT in VASP 6.6.1, at Γ, in fixed periodic cells with one molecule and no spin. The learned potential PET-MAD, with D3(BJ), proposed paths from each bond's roomiest sides, chose the bonds that DFT repeats, and chose the optimiser's steps. r²SCAN+rVV10 converged every minimum and saddle on its own forces at 400 eV, and relaxed down both sides of each saddle. Vibrations, and the energies that an outcome or a doubt quotes, are also at those settings. The other energies are single points at those structures, at 600 eV and with harder PAW datasets for most non-metals, in r²SCAN+rVV10, r²SCAN, rev-vdW-DF2 and PBE0-D3(BJ), of which the last three may prefer other structures. The top and the products were also tried as a triplet and with opposed spins, in r²SCAN+rVV10.", "cells": "The film is modelled by 5 periodic cells, with no surface, which were chosen from 8 for a low energy and a wide gap. They were quenched from the melt, with springs to keep hot anions from pairing: 3 by the learned potential NEP89, under 1 GPa, at a median of about 40 K/ps and 2 by the learned potential PET-MAD-S 1.6 at a median of about 300 K/ps. The learned potential PET-MAD-S 1.6 then annealed each briefly and kept whichever of 230 or more local disturbances lowered it, and r²SCAN+rVV10 relaxed it to zero stress. This record uses 3 of them, with their atoms relaxed again in VASP.", "atoms_in_a_cell": {"N": 70, "Ta": 42}, "check_against_measurements": "These reactions missed our check against the literature, which is thin, and covers only H₂O and H₂ at Si–O, Ge–O, Si–Si and Si–N. With zero-point energies, r²SCAN+rVV10's lowest energies of reaction were 0.5 to 1.6 eV under four measured enthalpies, in silica, a sodium silicate and amorphous silicon, with one sign right. That mean error of 1.1 eV, or 530% of their size, misses both our first mark of 35% and the looser 0.3 eV that replaced it. Looking afterwards, we found each measured value between our lowest and typical ones, so these quickly made cells' most strained bonds are probably weaker than those that such measurements see. Only two of three measured orders were right, as H₂ came out harder to free from silicon than from its nitride. Two barriers met their mark of 25% on average, which says little: H₂'s release from silicon was 36% too high, and SiO₂'s typical barrier for H₂O matched a value that a model only extrapolates from the growth of cracks.", "known_errors": "In 14 such reactions of small molecules, all four functionals put the top too low against CCSD(T), by 0.16 to 0.23 eV on average (12 to 18%). So their agreement doesn't bound the error, and a rate may be 10³ to 10⁴ times too high at 25 °C, though tunnelling would raise the true one. Their energies of reaction were 0.03 to 0.05 eV off (4 to 8%). At 26 bonds in films, none of them a sulphide or selenide, our second DFT code agreed in r²SCAN+rVV10 to about 0.01 eV (1 to 2%). So did a 2×2×2 mesh, but for In₂O₃ and silicon's Si–Si, where it was 0.05 to 0.08 eV higher (3 to 13%). The search can miss the molecule's lowest pose near a bond, which leaves a barrier too low. The rest is by the learned potential. In a cell twice as wide, tops moved by 0.05 eV on average (3%) and products by 0.08 eV (13%), mostly down. The choice of random bonds leaves a typical value unsure by about 0.2 eV (11% of a top, and 27% of an energy of reaction), and a lowest value depends on these cells' few most strained bonds. The search is less sure in a film with a metal. In three of six such cases, twice the effort found a top or products 0.3 to 0.4 eV lower (about half the lowest values' mean size). It moved medians by up to 0.4 eV (45% of their mean size) for H₂O, and by up to 1.9 eV (160%) for HBr in Al₂O₃, so a large molecule's typical values in a dense film mean little.", "definitions": "The molecule H–Y splits across one of the film's bonds M–X, to give M–Y and X–H. Here M is Ta, X is N, and Y is the molecule's N. At a metal, Y usually ends among several cations, of which M is only one and needn't be the nearest, so a film's different bonds can give much the same products. Energies over the free gas include the strain of making room in a cell of fixed volume, which a surface would spare, and which can outweigh the bonds' own energies in a dense film or for a large molecule. The molecule reacts alone, inside the film. A second molecule, a surface, a charge or a radical can lower the barrier greatly. Other reactions, as where H goes to an atom that isn't bonded to M, weren't searched, and may be easier or end lower. These products too may lie lower once they have moved further apart. The top is the path's highest saddle, and the barrier counts from the lowest minimum found before it, which is usually the intact molecule near the bond or bound to M. Its way through the film to that minimum isn't included, and may be the slower step. The potential also proposed other forms of the molecule and of the products near the path's two ends, and the ways between those and the path weren't followed. The energy of reaction is that of the products' lowest form found. Where the film relaxed lower once the gas was taken away, energies count from that. Rates are for one bond, by harmonic transition-state theory, with no tunnelling or back reaction. Only the molecule, M, X and X's own H vibrate, none more softly than 60 cm⁻¹. A prefactor goes with the barrier as given, and so holds the zero-point term. The rate at 1 bar is the rate once there times the chance that a molecule is there, in equilibrium with an ideal gas, and free energies have each gas at 1 bar. The film needn't last at these temperatures.", "search": "The cells have 718 such bonds. The potential searched 24 at random, and 24 more whose tops or products were their cell's lowest in a quicker look at the rest. At the random ones it found a saddle at 16, other bonds reacting too or instead at 4, the molecule splitting at another bond first at 2, no path at 1 and products that didn't last at 1. Those counts aren't DFT's.", "summary_eV": {"the lowest top over the free gas": {"r²SCAN+rVV10": 0.38, "r²SCAN": 0.73, "rev-vdW-DF2": 0.54, "PBE0-D3(BJ)": 0.17, "note": "Of the 5 bonds studied, the molecule splits at another bond first at 1. M and X stay bonded."}, "the barrier at the bond with the lowest top": {"r²SCAN+rVV10": 0.53, "r²SCAN": 0.52, "rev-vdW-DF2": 0.54, "PBE0-D3(BJ)": 0.57, "note": "Of the 5 bonds studied, the molecule splits at another bond first at 1. M and X stay bonded."}, "the lowest energy of reaction": {"r²SCAN+rVV10": -0.68, "r²SCAN": -0.29, "rev-vdW-DF2": -0.5, "PBE0-D3(BJ)": -0.94, "note": "M and X stay bonded."}, "a typical top over the free gas": {"r²SCAN+rVV10": 2.51, "r²SCAN": 2.9, "rev-vdW-DF2": 2.46, "PBE0-D3(BJ)": 2.39, "note": "It's over 2 bonds. Of the 3 typical bonds studied, the molecule splits at another bond first at 1. M and X stay bonded at 2 of them."}, "a typical barrier": {"note": "None is given at a metal, where it would mostly measure dragging a bound molecule from another cation to a crowded bond."}, "a typical energy of reaction": {"r²SCAN+rVV10": 1.39, "r²SCAN": 1.77, "rev-vdW-DF2": 1.36, "PBE0-D3(BJ)": 1.18, "note": "It's over 3 bonds. M and X stay bonded at 3 of them. "}}, "methods_agree_on": {"the sign of the lowest energy of reaction": true, "the sign of a typical energy of reaction": true, "the order of the bonds' tops": true, "the order of their energies of reaction": false}, "bonds": [{"cell": 1, "atoms_M_and_X": [89, 29], "chosen_for": "being typical", "outcome": "The path has one saddle. The barrier counts from another minimum of the molecule's, which lies 0.61 eV under the path's start. The molecule rests on another atom than M, and the barrier includes its move from there, where it may split more easily. The products' lowest form is 0.32 eV under the path's own end. M and X stay bonded in the products.", "over_the_free_gas_and_the_bare_film_eV": {"before the top": {"r²SCAN+rVV10": 0.66, "r²SCAN": 1.03, "rev-vdW-DF2": 0.76, "PBE0-D3(BJ)": 0.53}, "top": {"r²SCAN+rVV10": 2.24, "r²SCAN": 2.6, "rev-vdW-DF2": 2.28, "PBE0-D3(BJ)": 2.1}, "products": {"r²SCAN+rVV10": 1.48, "r²SCAN": 1.84, "rev-vdW-DF2": 1.55, "PBE0-D3(BJ)": 1.3}}, "barrier_eV": {"r²SCAN+rVV10": 1.58, "r²SCAN": 1.58, "rev-vdW-DF2": 1.52, "PBE0-D3(BJ)": 1.57}, "r²SCAN+rVV10": {"zero-point_energies_to_add_eV": {"before the top": 0.15, "top": -0.01, "products": 0.11}, "top's_imaginary_wavenumber_with_the_rest_of_the_film_held_per_cm": 797, "bare_film": {"M's_neighbours_Å": "N 1.93, N 1.99, N 2.05, N 2.06, N 2.12", "X's_neighbours_Å": "Ta 2.06, Ta 2.12, Ta 2.13, Ta 2.31", "angles_at_X_from_M_degrees": [100, 112, 134], "distances_Å": {"M–X": 2.06}, "Bader_charges": {"M": 2.57, "X": -1.61}, "gap_at_Γ_eV": {"r²SCAN+rVV10": 1.72, "PBE0-D3(BJ)": 3.08}}, "before the top": {"distances_Å": {"M–X": 2.06, "M–Y": 3.43, "Y–H": 1.03, "X–H": 2.59}, "Bader_charges": {"M": 2.55, "X": -1.61, "Y": -1.31, "H": 0.46}, "Y's_neighbours_Å": "H 1.02, H 1.02, H 1.03, Ta 2.24", "other_bonds_changed": {"made": {"Ta–N(Y)": 1}}, "gap_at_Γ_eV": {"r²SCAN+rVV10": 1.67, "PBE0-D3(BJ)": 3.02}}, "top": {"distances_Å": {"M–X": 2.24, "M–Y": 2.29, "Y–H": 1.39, "X–H": 1.2}, "Bader_charges": {"M": 2.61, "X": -1.63, "Y": -1.42, "H": 0.46}, "other_bonds_changed": {"made": {"Ta–N(Y)": 1}}, "gap_at_Γ_eV": {"r²SCAN+rVV10": 1.68, "PBE0-D3(BJ)": 3.04}}, "products": {"distances_Å": {"M–X": 2.12, "M–Y": 2.56, "Y–H": 3.39, "X–H": 1.04}, "Bader_charges": {"M": 2.6, "X": -1.53, "Y": -1.48, "H": 0.38}, "Y's_neighbours_Å": "H 1.02, H 1.04, Ta 2.18, Ta 2.24, Ta 2.56", "other_bonds_changed": {"made": {"Ta–N(Y)": 2}, "parted": {"N(X)–Ta": 1}}, "gap_at_Γ_eV": {"r²SCAN+rVV10": 1.64, "PBE0-D3(BJ)": 2.99}}, "atoms_about_M_at_the_top_Å": "Ta(M) 0.00 0.00 0.00; N -0.26 1.48 -1.23; N 1.92 -0.49 -0.06; H(H) -0.22 -2.02 0.33; N 0.59 1.01 1.69; N -1.86 -0.33 0.95; N(X) -0.68 -1.98 -0.78; N(Y) 0.44 -1.67 1.51; H -0.32 -1.86 2.16; H 1.03 -2.50 1.31; Ta 2.27 -0.38 2.05; Ta -2.98 -1.86 0.11; Ta -1.48 -1.76 -2.76; N -3.04 -1.08 -1.77; N 1.56 -3.68 0.25; Ta 0.15 -3.96 -1.08; N -1.23 -1.57 3.76; N 2.14 -1.53 3.51; N -0.61 -3.53 -2.88; N -2.64 -3.82 0.09; Ta 0.63 -2.50 4.13", "rates": {"25 °C": {"log10_prefactor_per_s": 15.5, "log10_rate_once_there_per_s": -11.3, "log10_rate_at_1_bar_per_s": -32.8, "its_range_over_the_methods": [-39.0, -30.5], "free_energy_of_reaction_eV": 2.06}, "400 °C": {"log10_prefactor_per_s": 14.1, "log10_rate_once_there_per_s": 2.2, "log10_rate_at_1_bar_per_s": -12.2, "its_range_over_the_methods": [-14.9, -11.2], "free_energy_of_reaction_eV": 2.73}, "900 °C": {"log10_prefactor_per_s": 13.6, "log10_rate_once_there_per_s": 6.9, "log10_rate_at_1_bar_per_s": -5.0, "its_range_over_the_methods": [-6.6, -4.4], "free_energy_of_reaction_eV": 3.59}}}}, {"cell": 1, "atoms_M_and_X": [97, 43], "chosen_for": "a low top", "outcome": "The path has one saddle. The molecule rests on another atom than M, and the barrier includes its move from there, where it may split more easily. M and X stay bonded in the products.", "over_the_free_gas_and_the_bare_film_eV": {"before the top": {"r²SCAN+rVV10": -0.15, "r²SCAN": 0.21, "rev-vdW-DF2": -0.01, "PBE0-D3(BJ)": -0.4}, "top": {"r²SCAN+rVV10": 0.38, "r²SCAN": 0.73, "rev-vdW-DF2": 0.54, "PBE0-D3(BJ)": 0.17}, "products": {"r²SCAN+rVV10": -0.26, "r²SCAN": 0.11, "rev-vdW-DF2": -0.1, "PBE0-D3(BJ)": -0.47}}, "barrier_eV": {"r²SCAN+rVV10": 0.53, "r²SCAN": 0.52, "rev-vdW-DF2": 0.54, "PBE0-D3(BJ)": 0.57}, "r²SCAN+rVV10": {"zero-point_energies_to_add_eV": {"before the top": 0.14, "top": -0.01, "products": 0.14}, "top's_imaginary_wavenumber_with_the_rest_of_the_film_held_per_cm": 716, "bare_film": {"M's_neighbours_Å": "N 1.96, N 1.97, N 2.03, N 2.07, N 2.07", "X's_neighbours_Å": "Ta 1.97, Ta 2.03, Ta 2.08", "angles_at_X_from_M_degrees": [100, 135], "distances_Å": {"M–X": 1.97}, "Bader_charges": {"M": 2.56, "X": -1.49}, "gap_at_Γ_eV": {"r²SCAN+rVV10": 1.72, "PBE0-D3(BJ)": 3.08}}, "before the top": {"distances_Å": {"M–X": 1.99, "M–Y": 3.1, "Y–H": 1.03, "X–H": 1.84}, "Bader_charges": {"M": 2.56, "X": -1.52, "Y": -1.3, "H": 0.45}, "Y's_neighbours_Å": "H 1.02, H 1.03, H 1.03, Ta 2.26", "other_bonds_changed": {"made": {"N–Ta": 2, "Ta–N(Y)": 1}}, "gap_at_Γ_eV": {"r²SCAN+rVV10": 1.4, "PBE0-D3(BJ)": 2.75}}, "top": {"distances_Å": {"M–X": 2.08, "M–Y": 2.66, "Y–H": 1.38, "X–H": 1.16}, "Bader_charges": {"M": 2.59, "X": -1.56, "Y": -1.34, "H": 0.49}, "other_bonds_changed": {"made": {"Ta–N(Y)": 1}}, "gap_at_Γ_eV": {"r²SCAN+rVV10": 1.36, "PBE0-D3(BJ)": 2.7}}, "products": {"distances_Å": {"M–X": 2.14, "M–Y": 2.21, "Y–H": 2.18, "X–H": 1.03}, "Bader_charges": {"M": 2.63, "X": -1.51, "Y": -1.33, "H": 0.45}, "Y's_neighbours_Å": "H 1.02, H 1.03, Ta 2.17, Ta 2.21", "other_bonds_changed": {"made": {"Ta–N(Y)": 1}, "parted": {"N–Ta": 1}}, "gap_at_Γ_eV": {"r²SCAN+rVV10": 1.36, "PBE0-D3(BJ)": 2.7}}, "atoms_about_M_at_the_top_Å": "Ta(M) 0.00 0.00 0.00; N -0.99 -1.68 0.21; N 1.71 -0.58 -0.87; N -0.55 0.18 -1.94; N 1.22 0.36 1.63; N(X) -0.86 1.90 -0.05; H(H) -1.72 1.35 0.51; N(Y) -2.33 0.36 1.24; Ta -0.80 2.27 -2.09; H -2.42 0.95 2.08; H -3.23 0.45 0.75; N 1.10 3.04 -1.47; N -0.80 -1.12 3.27; Ta -2.52 -1.71 2.06; Ta -0.30 3.78 0.41; N -3.90 -1.92 0.43; N -1.87 3.93 -1.61; N -1.54 3.99 1.92; N -3.47 -0.53 3.26", "rates": {"25 °C": {"log10_prefactor_per_s": 15.1, "log10_rate_once_there_per_s": 6.3, "log10_rate_at_1_bar_per_s": -1.2, "its_range_over_the_methods": [-7.3, 2.2], "free_energy_of_reaction_eV": 0.35}, "400 °C": {"log10_prefactor_per_s": 13.8, "log10_rate_once_there_per_s": 9.9, "log10_rate_at_1_bar_per_s": 1.9, "its_range_over_the_methods": [-0.8, 3.4], "free_energy_of_reaction_eV": 1.01}, "900 °C": {"log10_prefactor_per_s": 13.5, "log10_rate_once_there_per_s": 11.2, "log10_rate_at_1_bar_per_s": 3.2, "its_range_over_the_methods": [1.7, 4.1], "free_energy_of_reaction_eV": 1.86}}}}, {"cell": 2, "atoms_M_and_X": [73, 59], "chosen_for": "a low top and low products", "outcome": "The path has one saddle. With the final settings and zero-point energies next to no barrier is left, so it has no rate. The products' lowest form is 0.44 eV under the path's own end. M and X stay bonded in the products.", "over_the_free_gas_and_the_bare_film_eV": {"before the top": {"r²SCAN+rVV10": 0.53, "r²SCAN": 0.9, "rev-vdW-DF2": 0.73, "PBE0-D3(BJ)": 0.23}, "top": {"r²SCAN+rVV10": 0.57, "r²SCAN": 0.93, "rev-vdW-DF2": 0.77, "PBE0-D3(BJ)": 0.29}, "products": {"r²SCAN+rVV10": -0.68, "r²SCAN": -0.29, "rev-vdW-DF2": -0.5, "PBE0-D3(BJ)": -0.94}}, "barrier_eV": {"r²SCAN+rVV10": 0.03, "r²SCAN": 0.04, "rev-vdW-DF2": 0.03, "PBE0-D3(BJ)": 0.06}, "r²SCAN+rVV10": {"zero-point_energies_to_add_eV": {"before the top": 0.11, "top": 0.02, "products": 0.14}, "top's_imaginary_wavenumber_with_the_rest_of_the_film_held_per_cm": 551, "bare_film": {"M's_neighbours_Å": "N 1.96, N 2.04, N 2.06, N 2.15, N 2.20, N 2.20", "X's_neighbours_Å": "Ta 1.95, Ta 2.16, Ta 2.20", "angles_at_X_from_M_degrees": [94, 172], "distances_Å": {"M–X": 2.2}, "Bader_charges": {"M": 2.58, "X": -1.48}, "gap_at_Γ_eV": {"r²SCAN+rVV10": 1.62, "PBE0-D3(BJ)": 2.97}}, "before the top": {"distances_Å": {"M–X": 2.4, "M–Y": 2.47, "Y–H": 1.07, "X–H": 1.64}, "Bader_charges": {"M": 2.59, "X": -1.49, "Y": -1.38, "H": 0.48}, "Y's_neighbours_Å": "H 1.01, H 1.03, H 1.07, Ta 2.37, Ta 2.47", "other_bonds_changed": {"made": {"Ta–N(Y)": 1}}, "gap_at_Γ_eV": {"r²SCAN+rVV10": 1.66, "PBE0-D3(BJ)": 3.02}}, "top": {"distances_Å": {"M–X": 2.39, "M–Y": 2.4, "Y–H": 1.18, "X–H": 1.4}, "Bader_charges": {"M": 2.6, "X": -1.5, "Y": -1.38, "H": 0.47}, "other_bonds_changed": {"made": {"Ta–N(Y)": 1}}, "gap_at_Γ_eV": {"r²SCAN+rVV10": 1.65, "PBE0-D3(BJ)": 3.01}}, "products": {"distances_Å": {"M–X": 2.29, "M–Y": 2.17, "Y–H": 3.68, "X–H": 1.03}, "Bader_charges": {"M": 2.63, "X": -1.47, "Y": -1.35, "H": 0.38}, "Y's_neighbours_Å": "H 1.01, H 1.02, Ta 2.16, Ta 2.17", "other_bonds_changed": {"made": {"N–Ta": 1, "Ta–N(Y)": 1}}, "gap_at_Γ_eV": {"r²SCAN+rVV10": 1.66, "PBE0-D3(BJ)": 3.02}}, "atoms_about_M_at_the_top_Å": "Ta(M) 0.00 0.00 0.00; N -0.01 -0.97 1.70; N -1.30 1.56 0.06; N 0.13 -0.87 -1.85; N -1.76 -1.11 -0.10; H(H) 2.01 0.61 0.64; N 0.84 1.62 -1.32; N(X) 2.27 -0.72 0.28; N(Y) 1.47 1.56 1.07; H 1.70 1.46 2.05; Ta 1.84 -1.57 2.05; H 2.16 2.23 0.69; Ta -0.44 2.87 1.33; N -0.27 1.92 3.03; N 3.53 -0.28 2.55; Ta 4.31 -0.91 0.61; N 4.74 0.47 -0.66; N 3.72 -2.68 1.73; N 3.15 2.91 2.64", "rates": {"25 °C": {"free_energy_of_reaction_eV": -0.06}, "400 °C": {"free_energy_of_reaction_eV": 0.62}, "900 °C": {"free_energy_of_reaction_eV": 1.49}}}}, {"cell": 2, "atoms_M_and_X": [88, 25], "chosen_for": "being typical", "outcome": "The path has one saddle. The molecule rests on another atom than M, and the barrier includes its move from there, where it may split more easily. The products' lowest form is 1.16 eV under the path's own end. M and X stay bonded in the products.", "over_the_free_gas_and_the_bare_film_eV": {"before the top": {"r²SCAN+rVV10": -0.64, "r²SCAN": -0.22, "rev-vdW-DF2": -0.66, "PBE0-D3(BJ)": -0.72}, "top": {"r²SCAN+rVV10": 2.79, "r²SCAN": 3.19, "rev-vdW-DF2": 2.64, "PBE0-D3(BJ)": 2.68}, "products": {"r²SCAN+rVV10": 1.13, "r²SCAN": 1.54, "rev-vdW-DF2": 0.98, "PBE0-D3(BJ)": 1.06}}, "barrier_eV": {"r²SCAN+rVV10": 3.42, "r²SCAN": 3.41, "rev-vdW-DF2": 3.3, "PBE0-D3(BJ)": 3.4}, "r²SCAN+rVV10": {"zero-point_energies_to_add_eV": {"before the top": 0.16, "top": -0.01, "products": 0.12}, "top's_imaginary_wavenumber_with_the_rest_of_the_film_held_per_cm": 916, "bare_film": {"M's_neighbours_Å": "N 1.91, N 1.98, N 2.04, N 2.05, N 2.23, N 2.34", "X's_neighbours_Å": "Ta 2.04, Ta 2.06, Ta 2.09, Ta 2.12", "angles_at_X_from_M_degrees": [99, 112, 127], "distances_Å": {"M–X": 2.04}, "Bader_charges": {"M": 2.51, "X": -1.64}, "gap_at_Γ_eV": {"r²SCAN+rVV10": 1.62, "PBE0-D3(BJ)": 2.97}}, "before the top": {"distances_Å": {"M–X": 2.05, "M–Y": 3.41, "Y–H": 1.02, "X–H": 3.49}, "Bader_charges": {"M": 2.5, "X": -1.63, "Y": -1.3, "H": 0.44}, "Y's_neighbours_Å": "H 1.02, H 1.02, H 1.03, Ta 2.28", "other_bonds_changed": {"made": {"N–Ta": 1, "Ta–N(Y)": 1}}, "gap_at_Γ_eV": {"r²SCAN+rVV10": 1.57, "PBE0-D3(BJ)": 2.92}}, "top": {"distances_Å": {"M–X": 2.16, "M–Y": 2.52, "Y–H": 1.4, "X–H": 1.19}, "Bader_charges": {"M": 2.47, "X": -1.62, "Y": -1.36, "H": 0.41}, "other_bonds_changed": {"made": {"N–Ta": 1, "Ta–N(Y)": 1}}, "gap_at_Γ_eV": {"r²SCAN+rVV10": 1.59, "PBE0-D3(BJ)": 2.95}}, "products": {"distances_Å": {"M–X": 2.13, "M–Y": 2.22, "Y–H": 3.31, "X–H": 1.05}, "Bader_charges": {"M": 2.51, "X": -1.59, "Y": -1.36, "H": 0.44}, "Y's_neighbours_Å": "H 1.02, H 1.02, Ta 2.15, Ta 2.22", "other_bonds_changed": {"made": {"N–Ta": 3, "Ta–N(Y)": 1}, "parted": {"N–Ta": 1}}, "gap_at_Γ_eV": {"r²SCAN+rVV10": 1.68, "PBE0-D3(BJ)": 3.04}}, "atoms_about_M_at_the_top_Å": "Ta(M) 0.00 0.00 0.00; N 0.20 0.16 1.91; H(H) 1.67 0.86 -0.52; N -1.82 0.66 0.35; N -0.63 -1.87 0.10; N(X) 0.96 1.51 -1.21; N 1.62 -0.98 -1.49; N -1.08 -0.33 -2.15; N(Y) 2.39 0.50 0.63; H 2.16 0.69 1.60; Ta -2.44 -1.37 -0.82; Ta 1.03 -2.69 -0.64; H 3.06 -0.26 0.60; Ta 1.30 0.48 -2.98; N 2.00 -2.36 1.20; N -1.79 2.57 -1.61; Ta 2.72 2.46 -0.23; Ta -0.04 3.26 -2.08; N 1.18 3.82 -0.37; N -0.17 2.01 -3.65; Ta 3.79 -0.77 -1.83; N 4.04 1.08 -1.37; N 3.11 2.84 1.59", "rates": {"25 °C": {"log10_prefactor_per_s": 15.6, "log10_rate_once_there_per_s": -42.3, "log10_rate_at_1_bar_per_s": -42.5, "its_range_over_the_methods": [-49.0, -40.3], "free_energy_of_reaction_eV": 1.72}, "400 °C": {"log10_prefactor_per_s": 14.2, "log10_rate_once_there_per_s": -11.4, "log10_rate_at_1_bar_per_s": -16.2, "its_range_over_the_methods": [-19.2, -15.1], "free_energy_of_reaction_eV": 2.39}, "900 °C": {"log10_prefactor_per_s": 13.9, "log10_rate_once_there_per_s": -0.8, "log10_rate_at_1_bar_per_s": -7.1, "its_range_over_the_methods": [-8.9, -6.5], "free_energy_of_reaction_eV": 3.24}}}}, {"cell": 3, "atoms_M_and_X": [89, 34], "chosen_for": "being typical", "outcome": "By DFT, the molecule splits at another bond first, so only these products are given, as DFT relaxed them from the potential's. M and X stay bonded in the products.", "over_the_free_gas_and_the_bare_film_eV": {"products": {"r²SCAN+rVV10": 1.56, "r²SCAN": 1.93, "rev-vdW-DF2": 1.54, "PBE0-D3(BJ)": 1.19}}, "r²SCAN+rVV10": {"zero-point_energies_to_add_eV": {"products": 0.1}, "bare_film": {"M's_neighbours_Å": "N 1.91, N 2.02, N 2.06, N 2.08, N 2.12, N 2.45", "X's_neighbours_Å": "Ta 1.99, Ta 2.08, Ta 2.15, Ta 2.16", "angles_at_X_from_M_degrees": [99, 103, 110], "distances_Å": {"M–X": 2.08}, "Bader_charges": {"M": 2.61, "X": -1.56}, "gap_at_Γ_eV": {"r²SCAN+rVV10": 1.68, "PBE0-D3(BJ)": 3.05}}, "products": {"distances_Å": {"M–X": 2.17, "M–Y": 2.19, "Y–H": 2.42, "X–H": 1.03}, "Bader_charges": {"M": 2.58, "X": -1.52, "Y": -1.5, "H": 0.44}, "Y's_neighbours_Å": "H 1.02, H 1.05, Ta 2.18, Ta 2.19, Ta 2.54", "other_bonds_changed": {"made": {"N–Ta": 5, "Ta–N(Y)": 2}, "parted": {"N–Ta(M)": 1, "N–Ta": 3}}, "gap_at_Γ_eV": {"r²SCAN+rVV10": 1.48, "PBE0-D3(BJ)": 2.83}}, "atoms_about_M_in_the_products_Å": "Ta(M) 0.00 0.00 0.00; N 0.92 -1.69 -0.16; N -0.74 -0.10 1.90; N 0.33 2.03 0.38; N(X) -1.75 -1.21 -0.42; N(Y) -0.39 0.33 -2.13; N 2.02 0.41 -0.89; H -1.28 0.82 -1.86; H -0.64 -0.61 -2.43; H(H) -2.20 -1.07 -1.33; N 2.00 0.00 1.95; Ta 0.92 1.64 2.22; N -2.62 1.33 -1.05; Ta -0.92 -3.06 -0.71; Ta 1.59 1.05 -2.69; Ta -2.50 -1.50 1.65; N -1.05 -3.13 1.32; N 1.07 2.95 -2.09; N 1.79 -0.86 -3.50; N -3.89 -0.14 1.22; Ta -4.07 0.19 -0.66; N -2.63 -0.48 -3.43; N -1.90 -3.04 -2.61; N -1.59 2.62 -3.48; Ta -1.48 0.73 -4.39; N 0.66 1.53 -4.58; N -4.47 -1.70 -1.50", "rates": {"25 °C": {"free_energy_of_reaction_eV": 2.14}, "400 °C": {"free_energy_of_reaction_eV": 2.82}, "900 °C": {"free_energy_of_reaction_eV": 3.69}}}}], "run_times": ["r²SCAN+rVV10 relaxation of the film alone, in VASP, 3 runs (112 atoms): 707 to 14,136 s each on 16 vCPUs (AMD EPYC, Intel Xeon).", "a search for the reaction's paths with the learned potential PET-MAD and D3(BJ), 3 runs (116 atoms): 4,910 to 6,596 s each on 8 vCPUs (AMD EPYC).", "r²SCAN+rVV10 search for the saddle and its two sides, in VASP, with the learned potential PET-MAD choosing the steps, 5 runs (116 atoms): 2,457 to 19,489 s each on 16 vCPUs (AMD EPYC, Intel Xeon).", "r²SCAN+rVV10 relaxation of the products, in VASP, with the learned potential PET-MAD choosing the steps, 5 runs (116 atoms): 857 to 1,417 s each on 16 vCPUs (AMD EPYC).", "single points in r²SCAN+rVV10, then rev-vdW-DF2, then r²SCAN, then PBE0-D3(BJ), in VASP, 17 runs (4 to 116 atoms): 165 to 8,927 s each on 16 vCPUs (AMD EPYC, Intel Xeon).", "r²SCAN+rVV10 vibrations of the reacting atoms, by finite differences, in VASP, 18 runs (112 to 116 atoms): 1,170 to 5,212 s each on 16 vCPUs (AMD EPYC, Intel Xeon).", "r²SCAN+rVV10 single points with no spin, opposed spins and as a triplet, in VASP, 9 runs (116 atoms): 1,529 to 3,254 s each on 16 vCPUs (AMD EPYC, Intel Xeon).", "r²SCAN+rVV10 relaxation of the film once the gas is taken out, in VASP, with the learned potential PET-MAD choosing the steps, 5 runs (112 atoms): 857 to 1,977 s each on 16 vCPUs (AMD EPYC, Intel Xeon).", "r²SCAN+rVV10 relaxation and vibrations of the free gas, in VASP (4 atoms): 650 s on 16 vCPUs (Intel Xeon)."]}